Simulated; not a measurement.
{"fragment": "cyclo[C(CH2CH3)CH2CH2CH2CHCH]", "formula": "C8H13", "face": "Mo(111)", "about": "Part of a network of reactions for the thermal atomic layer deposition of Mo on itself. The slab was cut from the crystal at rev-vdW-DF2's lattice (a = 3.149 Å), and is 9.7 Å thick, with its lowest 50% of atoms held. In rev-vdW-DF2 its surface energy is 8% above that of the lowest face that was tried, (110). In rev-vdW-DF2's tests of this slab with Cl, CO and an adatom, a finer k-mesh than the energies' moved an energy of adsorption by up to 0.03 eV (1.5%), a wider cell (where the site was the same) by 0.010 eV (0.6%), and more held layers by 0.06 eV (3.7%), where the percentages are of those energies' mean size.", "method": "Plane-wave PAW DFT. rev-vdW-DF2 made the structures and vibrations, from starts that learned potentials proposed, and r²SCAN+rVV10, optB88-vdW and RPBE are single points on those structures. optB88-vdW is close kin to rev-vdW-DF2, so their agreement shows little, and RPBE has no dispersion, so it binds large fragments too weakly. A star marks what is adsorbed. Each fragment is alone in its cell on a clean face, where a film that grows is crowded and rough. Energies are electronic, with no zero-point energy unless they say so. The slab is Mo84, with its lowest 42 atoms held, in a cell of 1.20 nm² by 27.5 Å, with a dipole correction. Its k-mesh is 2×2 shifted for structures and 3×3 shifted for energies, which are extrapolated from a Gaussian smearing of 0.2 eV. Each energy had a search for lower electronic states. rev-vdW-DF2's also tested for a magnet, and the other methods have spin only where it found one. Free molecules and solids were relaxed in rev-vdW-DF2 too, in cells and meshes of their own, and each method has one cutoff for them and the slab. Atoms count as bonded within 1.22 times the sum of their covalent radii plus 0.1 Å, and hollows of different stacking aren't told apart. Wavenumbers are with the slab held still, so by the reduced mass the stretch of a bond to one of its atoms is too low, by up to about half where that atom is much the lighter.", "search": "The learned potential PET-MAD relaxed 112 starts, which were made by docking it at random sites. It then tried 96 changes to the lowest. Another learned potential relaxed 144 more starts. DFT relaxed 5 of the proposed structures.", "known_errors": ["Against 9 binding energies of H, O and small molecules on Ru, Rh and Ir, derived from measurements, the mean absolute error was 0.33 eV (29% of the mean size) in rev-vdW-DF2, 0.49 (43%) in r²SCAN+rVV10, 0.33 (29%) in optB88-vdW and 0.29 (25%) in RPBE. In rev-vdW-DF2, all of them were too strong. RPBE's error is mostly that of NH₃ and two alkanes, which it binds too weakly or not at all. In rev-vdW-DF2, 7 differences between them of over 0.2 eV (0.61 on average) were 25% off, and 100% had the right sign. So rev-vdW-DF2 missed our pass mark (0.2 eV and 25%, with differences under 50% off and 85% right in sign). Trends between faces are barely tested. No measured case had a halogen, a precursor or a large ligand, or was on Mo or a compound.", "A random 75 early fragments were searched again, about three times as hard and from another seed. In rev-vdW-DF2 that found a state over 0.1 eV lower (3% of a mean formation energy) in 6 of them, by at most 0.8 eV. The larger ones among them had had about 50 to 65 starts on PET-MAD, where later ones have 112."], "first_starts_that_became_something_else_on_PET-MAD": {"cyclo[C(CH2CH3)CCHCH2CH2CH2]* + H*": 4, "[CH3][CH2][C]12[CH][CH]1[CH2][CH2][CH2]2*": 2}, "formation_energy_eV": {"reaction": "8 CH4(g) → cyclo[C(CH2CH3)CH2CH2CH2CHCH]* + 9.5 H2(g)", "rev-vdW-DF2": 4.98, "r²SCAN+rVV10": 5.57, "optB88-vdW": 5.02, "RPBE": 7.87, "range": "2.89 eV, 49% of their mean size (0.59 eV without RPBE)", "signs": "agree"}, "in_rev-vdW-DF2": {"bonded": "C to 1 Mo (×3); H to 1 Mo (×2); C to 2 Mo (×2)", "bonds_to_the_slab_Å": {"C5–Mo(s)": [2.55], "H6–Mo(s)": [2.06], "C8–Mo(s)": [2.18], "C9–Mo(s)": [2.42, 2.45], "C11–Mo(s)": [2.3, 2.46], "C13–Mo(s)": [2.56], "H14–Mo(s)": [2.08]}, "own_bonds_Å": {"C1–C5": 1.53, "C5–H6": 1.17, "C5–C8": 1.51, "C8–C9": 1.45, "C9–C11": 1.49, "C11–C13": 1.53, "C13–H14": 1.16, "C13–C16": 1.53, "C8–C19": 1.51, "C16–C19": 1.52}, "bader_charge_e": -0.84, "bader_charges_e": {"C1": 0.02, "C5": -0.02, "C8": -0.19, "C9": -0.24, "C11": -0.31, "C13": -0.02, "C16": 0.04, "C19": 0.06}, "work_function_eV": {"clean": 4.27, "with_it": 3.51}, "d_band_centre_of_the_bonded_atoms_when_clean_eV": -0.13, "largest_move_of_a_slab_atom_Å": 0.23, "wavenumbers_cm-1": "61 90 93 119 145 178 195 234 257 281 328 362 394 454 472 528 626 671 703 775 793 805 871 906 933 960 1016 1031 1047 1051 1104 1106 1133 1184 1211 1232 1256 1266 1290 1294 1314 1321 1349 1352 1380 1413 1428 1442 1474 1486 2169 2360 2739 2842 2902 2921 2929 2950 2952 2960 2963 2986 3005", "poses_and_their_eV_above_it_on_the_structures_mesh": [["C to 1 Mo (×3); H to 1 Mo (×2); C to 2 Mo (×2)", 0.0], ["C to 1 Mo (×3); H to 1 Mo (×2); C to 2 Mo (×2)", 0.02], ["C to 1 Mo (×2); C to 2 Mo (×2); H to 1 Mo", 0.06], ["C to 1 Mo (×3); C to 2 Mo (×2); H to 1 Mo (×2)", 0.06]], "structure_Å": "C1 0.00 0.00 3.20; H2 1.07 0.19 3.38; H3 -0.07 -0.87 2.53; H4 -0.48 -0.26 4.16; C5 -0.66 1.23 2.58; H6 -0.04 1.43 1.61; H7 -0.44 2.14 3.17; C8 -2.14 1.18 2.29; C9 -2.69 -0.05 1.74; H10 -2.08 -0.95 1.89; C11 -4.16 -0.29 1.71; H12 -4.39 -1.31 2.07; C13 -5.06 0.75 2.39; H14 -6.05 0.96 1.84; H15 -5.42 0.32 3.34; C16 -4.45 2.13 2.61; H17 -4.41 2.64 1.62; H18 -5.11 2.72 3.27; C19 -3.03 2.07 3.14; H20 -2.61 3.09 3.19; H21 -3.04 1.67 4.17; Mo(s) -1.56 1.49 0.21; Mo(s) -3.25 -0.44 -0.57; Mo(s) -5.77 -0.11 0.08"}, "run_times": ["a search for a fragment's poses with the learned potential PET-MAD (105 atoms): 898 s on 16 vCPUs (AMD EPYC).", "relaxations with a learned potential, and not DFT (105 atoms): 26 s on one shared H100.", "rev-vdW-DF2 relaxation of a slab, 6 runs (84 to 105 atoms): 71 to 343 s each on 16 vCPUs (AMD EPYC, Intel Xeon).", "rev-vdW-DF2 single point on a slab, with a search for lower electronic states, 3 runs (84 to 105 atoms): 73 to 1,029 s each on 16 vCPUs (AMD EPYC, Intel Xeon).", "r²SCAN+rVV10 single point on a slab, with a search for lower electronic states, 2 runs (84 to 105 atoms): 220 to 294 s each on 16 vCPUs (AMD EPYC, Intel Xeon).", "optB88-vdW single point on a slab, with a search for lower electronic states, 2 runs (84 to 105 atoms): 70 to 97 s each on 16 vCPUs (AMD EPYC).", "RPBE single point on a slab, with a search for lower electronic states, 2 runs (84 to 105 atoms): 80 to 102 s each on 16 vCPUs (AMD EPYC).", "rev-vdW-DF2 force constants of an adsorbate by finite differences in the DFT code, 4 runs (105 atoms): 686 to 1,581 s each on 16 vCPUs (AMD EPYC, Intel Xeon)."]}